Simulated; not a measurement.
{"formula": "Ti2IrAl3", "space_group": "P6_3/mmc", "property": "Bader charges", "method": {"name": "r²SCAN, with Bader's analysis of the density", "program": "our DFT code", "known_error": "In our tests on over 100 crystals, our DFT code's and VASP's mean charges of an element differed by 0.01 e in the median, and by about 0.3 e at most, in perchlorates, where our DFT code's match a calculation with all the electrons."}, "notes": ["A Bader charge is not an oxidation state: in a salt it's usually smaller, and in an alloy it also counts how the atoms share the space.", "Our own script averages the atoms' charges, and gives any maximum of the density on a bond between two like atoms of a non-metal or metalloid to those atoms.", "Electrons between the atoms, as in an electride, count as an atom's unless the density has a maximum there.", "The values leave out spin–orbit coupling.", "The remaining notes are on the crystal's structure and ground state.", "r²SCAN can give a metal moments that are too large, or that the real one lacks, and can choose the wrong order."], "caution": "Some of these results are doubtful; see the notes after them.", "structure": {"cell": {"a": 5.141, "c": 8.12}, "sites": [["Ti", "4f", "1/3", "2/3", 0.0646], ["Ir", "2a", 0, 0, 0], ["Al", "6h", 0.8314, 0.6628, 0.25]], "relaxed_in": "r²SCAN", "starting_structure": "a calculated one, made by putting other elements into a structure from the Materials Project or the Crystallography Open Database and relaxing it with the learned potential PET-OMat"}, "values": {"mean_charges_e": {"Ti": 1.2, "Ir": -4.63, "Al": null}, "mean_basin_volumes_Å3": {"Ti": 12.1, "Ir": 34.5, "Al": 9.9}, "electrons_outside_the_atoms_per_formula_unit": null}, "ground_state": {"method": "r²SCAN", "program": "our DFT code", "energy_above_hull_meV_per_atom": 56, "magnetic_order": "ferromagnetic"}, "notes_on_the_results": {"notes": ["The density has maxima away from the nuclei, whose 1.00 electrons per formula unit belong to no atom.", "Some are so faint that a small change of the density could remove them. Al has +1.07 e with them and about +0.74 without, so its charge is not settled.", "The basins leave out 5% of the cell, where the density is under 0.001 electrons per bohr³ or belongs to no atom."]}, "run_times": {"this_property": ["Our DFT code, r²SCAN single point with Bader charges (12 atoms, 600 k-points, spin-polarised): 30 s on 16 vCPUs (AMD EPYC)."]}}